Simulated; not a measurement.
{"material": "amorphous Si₀.₈Al₀.₂O₀.₄₂N₀.₉₉ on GaN", "family": "amorphous insulators on GaN and silicon carbide", "design": {"channel": "GaN", "host": "Si", "guest": "Al", "share": 0.2, "nitrogen": 0.7}, "what": "one periodic stack of amorphous Si₀.₈Al₀.₂O₀.₄₂N₀.₉₉ and GaN(0001), with two interfaces", "formula": "Al11Ga120H18N179O25Si44", "method": "Quenched from the melt with the learned potential PET-MAD, and partly relaxed in r²SCAN with the channel's inner planes held. The barriers use this stack's line-up, HSE06 edges for the channel, and dielectric-dependent PBE0 edges for the vibrating glass. The channel is two mirrored halves, whose backs are capped with hydrogen and face each other across a gap.", "check_against_measurements": {"summary": "Barriers for holes were compared with 18 photoemission values from three groups, mostly of simple oxides on GaN. A change of insulator within one group's values was 0.63 eV off, against 1.03 eV for predicting no change, but among the metal oxides alone it was hardly better than predicting no change. Barriers for electrons failed the same check (1.6 eV off, no better than no change), and oxynitrides, the interface's own dipole and the other properties are unchecked.", "properties": {"barrier for holes": {"bar": "missed, with an error in a change of 0.63 eV, where 0.5 was allowed and predicting no change gives 1.03", "least_change_taken_as_resolved": "0.65 eV"}}, "failed": {"barrier for electrons": "an error in a change of 1.63 eV, against a bar of 0.50 and 1.60 for predicting no change"}}, "known_limit": "Against 12 measured cases on GaN and SiC, ten of this method's conduction edges were within about 0.8 eV, as often high as low. MgO's was about 3 eV too low, and that of an oxide of Al and Ti 1.5 eV too high. So a change in the barrier for electrons between insulators was no better than predicting none.", "caveats": ["By our own rule, a cell is partly crystallised if its cations' strongest Bragg peak is over half a perfect crystal's. Glassy ones have 0.15 to 0.4 of it, and some lie between.", "The hybrid's gaps of these glasses can miss those of real films by about 2 eV either way. Silica's is 9.9 eV against a measured 8.9 (Afanas'ev and Stesmans, 2000), and MgO's barriers on GaN are 2.3 eV for holes and 0.1 for electrons, against a measured 1.2 and 2.8 (Supardan and colleagues, 2019)."], "against_photoemission": "This very pair wasn't compared. In the check's Si₃N₄ on GaN, the barrier for holes is 0.53 eV above one group's measured value. Nitrogen moves the valence edge, and this design may miss by another amount.", "quench_ps": 13.8, "partly_crystallised": false, "strongest_bragg_peak_of_the_cations": 0.239, "barriers_ev": {"electrons": 2.12, "holes": 0.226}, "r2scan_gap_at_one_k_point_ev": 1.45, "largest_force_left_ev_angstrom": 0.053, "structure_from_learned_potential": {"lattice_angstrom": [[9.567, 5.524, 0.0], [-9.567, 5.524, 0.0], [0.0, 0.0, 46.907]], "sites_fractional": [["Ga", 0.9975, 0.5024, 0.5988], ["Ga", 0.1671, 0.8401, 0.5947], ["Ga", 0.0039, 0.0169, 0.5963], ["Ga", 0.1749, 0.3534, 0.5993], ["Ga", 0.3325, 0.6781, 0.5982], ["Ga", 0.3451, 0.1816, 0.5994], ["Ga", 0.5068, 0.5113, 0.5995], ["Ga", 0.6653, 0.8433, 0.5998], ["Ga", 0.5019, 0.0088, 0.5957], ["Ga", 0.6704, 0.346, 0.5967], ["Ga", 0.8408, 0.6776, 0.5997], ["Ga", 0.8311, 0.1722, 0.5975], ["N", 0.1617, 0.6713, 0.5834], ["N", 0.3327, 0.0078, 0.5846], ["N", 0.1748, 0.1809, 0.5865], ["N", 0.3415, 0.5149, 0.5846], ["N", 0.5017, 0.8419, 0.5838], ["N", 0.5033, 0.3441, 0.5834], ["N", 0.6744, 0.681, 0.5858], ["N", 0.8338, 0.0045, 0.584], ["N", 0.6657, 0.1765, 0.5833], ["N", 0.8364, 0.5096, 0.5836], ["N", 0.0042, 0.8489, 0.585], ["N", 0.0006, 0.3368, 0.5843], ["Ga", 0.1656, 0.6658, 0.5422], ["Ga", 0.3335, 0.0015, 0.5424], ["Ga", 0.1686, 0.1694, 0.5434], ["Ga", 0.3351, 0.5019, 0.5432], ["Ga", 0.5004, 0.8336, 0.5425], ["Ga", 0.5007, 0.3349, 0.5425], ["Ga", 0.6677, 0.6685, 0.5438], ["Ga", 0.8324, 0.9997, 0.5425], ["Ga", 0.667, 0.1684, 0.5422], ["Ga", 0.834, 0.501, 0.5427], ["Ga", 0.9992, 0.8342, 0.5425], ["Ga", 0.0002, 0.3337, 0.543], ["N", 0.0, 0.5, 0.5291], ["N", 0.1667, 0.8333, 0.5291], ["N", 0.0, 0.0, 0.5291], ["N", 0.1667, 0.3333, 0.5291], ["N", 0.3333, 0.6667, 0.5291], ["N", 0.3333, 0.1667, 0.5291], ["N", 0.5, 0.5, 0.5291], ["N", 0.6667, 0.8333, 0.5291], ["N", 0.5, 0.0, 0.5291], ["N", 0.6667, 0.3333, 0.5291], ["N", 0.8333, 0.6667, 0.5291], ["N", 0.8333, 0.1667, 0.5291], ["Ga", 0.0, 0.5, 0.4874], ["Ga", 0.1667, 0.8333, 0.4874], ["Ga", 0.0, 0.0, 0.4874], ["Ga", 0.1667, 0.3333, 0.4874], ["Ga", 0.3333, 0.6667, 0.4874], ["Ga", 0.3333, 0.1667, 0.4874], ["Ga", 0.5, 0.5, 0.4874], ["Ga", 0.6667, 0.8333, 0.4874], ["Ga", 0.5, 0.0, 0.4874], ["Ga", 0.6667, 0.3333, 0.4874], ["Ga", 0.8333, 0.6667, 0.4874], ["Ga", 0.8333, 0.1667, 0.4874], ["N", 0.1667, 0.6667, 0.4738], ["N", 0.3333, 1.0, 0.4738], ["N", 0.1667, 0.1667, 0.4738], ["N", 0.3333, 0.5, 0.4738], ["N", 0.5, 0.8333, 0.4738], ["N", 0.5, 0.3333, 0.4738], ["N", 0.6667, 0.6667, 0.4738], ["N", 0.8333, 1.0, 0.4738], ["N", 0.6667, 0.1667, 0.4738], ["N", 0.8333, 0.5, 0.4738], ["N", 0.0, 0.8333, 0.4738], ["N", 1.0, 0.3333, 0.4738], ["Ga", 0.1667, 0.6667, 0.432], ["Ga", 0.3333, 1.0, 0.432], ["Ga", 0.1667, 0.1667, 0.432], ["Ga", 0.3333, 0.5, 0.432], ["Ga", 0.5, 0.8333, 0.432], ["Ga", 0.5, 0.3333, 0.432], ["Ga", 0.6667, 0.6667, 0.432], ["Ga", 0.8333, 1.0, 0.432], ["Ga", 0.6667, 0.1667, 0.432], ["Ga", 0.8333, 0.5, 0.432], ["Ga", 0.0, 0.8333, 0.432], ["Ga", 1.0, 0.3333, 0.432], ["N", 0.0, 0.5, 0.4184], ["N", 0.1667, 0.8333, 0.4184], ["N", 0.0, 0.0, 0.4184], ["N", 0.1667, 0.3333, 0.4184], ["N", 0.3333, 0.6667, 0.4184], ["N", 0.3333, 0.1667, 0.4184], ["N", 0.5, 0.5, 0.4184], ["N", 0.6667, 0.8333, 0.4184], ["N", 0.5, 0.0, 0.4184], ["N", 0.6667, 0.3333, 0.4184], ["N", 0.8333, 0.6667, 0.4184], ["N", 0.8333, 0.1667, 0.4184], ["Ga", 0.0, 0.5, 0.3767], ["Ga", 0.1667, 0.8333, 0.3767], ["Ga", 0.0, 0.0, 0.3767], ["Ga", 0.1667, 0.3333, 0.3767], ["Ga", 0.3333, 0.6667, 0.3767], ["Ga", 0.3333, 0.1667, 0.3767], ["Ga", 0.5, 0.5, 0.3767], ["Ga", 0.6667, 0.8333, 0.3767], ["Ga", 0.5, 0.0, 0.3767], ["Ga", 0.6667, 0.3333, 0.3767], ["Ga", 0.8333, 0.6667, 0.3767], ["Ga", 0.8333, 0.1667, 0.3767], ["N", 0.1667, 0.6667, 0.363], ["N", 0.3333, 1.0, 0.363], ["N", 0.1667, 0.1667, 0.363], ["N", 0.3333, 0.5, 0.363], ["N", 0.5, 0.8333, 0.363], ["N", 0.5, 0.3333, 0.363], ["N", 0.6667, 0.6667, 0.363], ["N", 0.8333, 1.0, 0.363], ["N", 0.6667, 0.1667, 0.363], ["N", 0.8333, 0.5, 0.363], ["N", 0.0, 0.8333, 0.363], ["N", 1.0, 0.3333, 0.363], ["H", 0.3333, 1.0, 0.3413], ["H", 0.1667, 0.1667, 0.3413], ["H", 0.3333, 0.5, 0.3413], ["H", 0.5, 0.8333, 0.3413], ["H", 0.6667, 0.6667, 0.3413], ["H", 0.6667, 0.1667, 0.3413], ["H", 0.8333, 0.5, 0.3413], ["H", 0.0, 0.8333, 0.3413], ["H", 1.0, 0.3333, 0.3413], ["Ga", 0.003, 0.5065, 0.9966], ["Ga", 0.1774, 0.8435, 0.0022], ["Ga", 0.0117, 0.005, 0.9998], ["Ga", 0.1518, 0.324, 0.0005], ["Ga", 0.3357, 0.6687, 0.0003], ["Ga", 0.3386, 0.1733, 0.0038], ["Ga", 0.5038, 0.4967, 0.9987], ["Ga", 0.6768, 0.8317, 0.0033], ["Ga", 0.5081, 0.0015, 0.998], ["Ga", 0.6648, 0.3315, 0.9996], ["Ga", 0.8351, 0.6843, 0.9971], ["Ga", 0.8516, 0.1759, 0.0007], ["N", 0.169, 0.6698, 0.0131], ["N", 0.349, 0.0084, 0.0155], ["N", 0.1681, 0.1708, 0.0156], ["N", 0.3305, 0.4951, 0.0105], ["N", 0.5074, 0.8338, 0.013], ["N", 0.5069, 0.3359, 0.0157], ["N", 0.6644, 0.6633, 0.015], ["N", 0.8398, 0.0013, 0.0131], ["N", 0.6775, 0.1696, 0.0118], ["N", 0.8331, 0.5069, 0.0089], ["N", 0.0042, 0.8347, 0.0144], ["N", 0.0031, 0.3481, 0.0158], ["Ga", 0.166, 0.6661, 0.055], ["Ga", 0.3358, 0.001, 0.0562], ["Ga", 0.1663, 0.167, 0.0564], ["Ga", 0.3331, 0.4986, 0.0543], ["Ga", 0.5005, 0.8337, 0.0554], ["Ga", 0.5014, 0.334, 0.0563], ["Ga", 0.6664, 0.6651, 0.056], ["Ga", 0.8349, 0.0006, 0.0556], ["Ga", 0.6678, 0.167, 0.0546], ["Ga", 0.8339, 0.5016, 0.0536], ["Ga", 0.9999, 0.833, 0.0554], ["Ga", 0.0009, 0.3361, 0.0562], ["N", 0.0, 0.5, 0.069], ["N", 0.1667, 0.8333, 0.069], ["N", 0.0, 0.0, 0.069], ["N", 0.1667, 0.3333, 0.069], ["N", 0.3333, 0.6667, 0.069], ["N", 0.3333, 0.1667, 0.069], ["N", 0.5, 0.5, 0.069], ["N", 0.6667, 0.8333, 0.069], ["N", 0.5, 0.0, 0.069], ["N", 0.6667, 0.3333, 0.069], ["N", 0.8333, 0.6667, 0.069], ["N", 0.8333, 0.1667, 0.069], ["Ga", 0.0, 0.5, 0.1107], ["Ga", 0.1667, 0.8333, 0.1107], ["Ga", 0.0, 0.0, 0.1107], ["Ga", 0.1667, 0.3333, 0.1107], ["Ga", 0.3333, 0.6667, 0.1107], ["Ga", 0.3333, 0.1667, 0.1107], ["Ga", 0.5, 0.5, 0.1107], ["Ga", 0.6667, 0.8333, 0.1107], ["Ga", 0.5, 0.0, 0.1107], ["Ga", 0.6667, 0.3333, 0.1107], ["Ga", 0.8333, 0.6667, 0.1107], ["Ga", 0.8333, 0.1667, 0.1107], ["N", 0.1667, 0.6667, 0.1244], ["N", 0.3333, 1.0, 0.1244], ["N", 0.1667, 0.1667, 0.1244], ["N", 0.3333, 0.5, 0.1244], ["N", 0.5, 0.8333, 0.1244], ["N", 0.5, 0.3333, 0.1244], ["N", 0.6667, 0.6667, 0.1244], ["N", 0.8333, 1.0, 0.1244], ["N", 0.6667, 0.1667, 0.1244], ["N", 0.8333, 0.5, 0.1244], ["N", 0.0, 0.8333, 0.1244], ["N", 1.0, 0.3333, 0.1244], ["Ga", 0.1667, 0.6667, 0.1661], ["Ga", 0.3333, 1.0, 0.1661], ["Ga", 0.1667, 0.1667, 0.1661], ["Ga", 0.3333, 0.5, 0.1661], ["Ga", 0.5, 0.8333, 0.1661], ["Ga", 0.5, 0.3333, 0.1661], ["Ga", 0.6667, 0.6667, 0.1661], ["Ga", 0.8333, 1.0, 0.1661], ["Ga", 0.6667, 0.1667, 0.1661], ["Ga", 0.8333, 0.5, 0.1661], ["Ga", 0.0, 0.8333, 0.1661], ["Ga", 1.0, 0.3333, 0.1661], ["N", 0.0, 0.5, 0.1798], ["N", 0.1667, 0.8333, 0.1798], ["N", 0.0, 0.0, 0.1798], ["N", 0.1667, 0.3333, 0.1798], ["N", 0.3333, 0.6667, 0.1798], ["N", 0.3333, 0.1667, 0.1798], ["N", 0.5, 0.5, 0.1798], ["N", 0.6667, 0.8333, 0.1798], ["N", 0.5, 0.0, 0.1798], ["N", 0.6667, 0.3333, 0.1798], ["N", 0.8333, 0.6667, 0.1798], ["N", 0.8333, 0.1667, 0.1798], ["Ga", 0.0, 0.5, 0.2215], ["Ga", 0.1667, 0.8333, 0.2215], ["Ga", 0.0, 0.0, 0.2215], ["Ga", 0.1667, 0.3333, 0.2215], ["Ga", 0.3333, 0.6667, 0.2215], ["Ga", 0.3333, 0.1667, 0.2215], ["Ga", 0.5, 0.5, 0.2215], ["Ga", 0.6667, 0.8333, 0.2215], ["Ga", 0.5, 0.0, 0.2215], ["Ga", 0.6667, 0.3333, 0.2215], ["Ga", 0.8333, 0.6667, 0.2215], ["Ga", 0.8333, 0.1667, 0.2215], ["N", 0.1667, 0.6667, 0.2351], ["N", 0.3333, 1.0, 0.2351], ["N", 0.1667, 0.1667, 0.2351], ["N", 0.3333, 0.5, 0.2351], ["N", 0.5, 0.8333, 0.2351], ["N", 0.5, 0.3333, 0.2351], ["N", 0.6667, 0.6667, 0.2351], ["N", 0.8333, 1.0, 0.2351], ["N", 0.6667, 0.1667, 0.2351], ["N", 0.8333, 0.5, 0.2351], ["N", 0.0, 0.8333, 0.2351], ["N", 1.0, 0.3333, 0.2351], ["H", 0.3333, 1.0, 0.2569], ["H", 0.1667, 0.1667, 0.2569], ["H", 0.3333, 0.5, 0.2569], ["H", 0.5, 0.8333, 0.2569], ["H", 0.6667, 0.6667, 0.2569], ["H", 0.6667, 0.1667, 0.2569], ["H", 0.8333, 0.5, 0.2569], ["H", 0.0, 0.8333, 0.2569], ["H", 1.0, 0.3333, 0.2569], ["Si", 0.1077, 0.2504, 0.6588], ["N", 0.3223, 0.3916, 0.7025], ["O", 0.1898, 0.943, 0.7658], ["N", 0.6989, 0.3464, 0.7363], ["O", 0.3501, 0.6909, 0.8312], ["O", 0.9883, 0.2127, 0.9712], ["N", 0.8516, 0.0121, 0.9294], ["N", 0.338, 0.7018, 0.9598], ["Si", 0.5406, 0.0986, 0.8095], ["N", 0.1124, 0.7761, 0.8759], ["Si", 0.1326, 0.421, 0.8949], ["Si", 0.9434, 0.1904, 0.9365], ["N", 0.1978, 0.1432, 0.8033], ["Si", 0.6457, 0.4229, 0.8988], ["O", 0.6635, 0.867, 0.7307], ["Si", 0.3905, 0.7635, 0.7972], ["Si", 0.9828, 0.3624, 0.8015], ["N", 0.6324, 0.1032, 0.8386], ["N", 0.5382, 0.5625, 0.7413], ["N", 0.0011, 0.2265, 0.7852], ["N", 0.1622, 0.4369, 0.7425], ["N", 0.445, 0.4445, 0.7984], ["Si", 0.374, 0.9574, 0.7077], ["Si", 0.1383, 0.6646, 0.7032], ["N", 0.891, 0.2438, 0.734], ["Si", 0.4847, 0.5702, 0.7744], ["N", 0.4767, 0.2983, 0.9118], ["Si", 0.4404, 0.839, 0.6518], ["N", 0.6922, 0.3483, 0.8711], ["N", 0.1683, 0.8783, 0.8213], ["Si", 0.2136, 0.0303, 0.9527], ["O", 0.441, 0.1813, 0.8157], ["Si", 0.1928, 0.431, 0.7069], ["N", 0.7941, 0.7565, 0.9608], ["N", 0.6343, 0.5771, 0.9006], ["Si", 0.11, 0.6398, 0.8936], ["Si", 0.6124, 0.7093, 0.8941], ["O", 0.1075, 0.7245, 0.6741], ["N", 0.5391, 0.1003, 0.9038], ["N", 0.6848, 0.3531, 0.6387], ["Al", 0.84, 0.8821, 0.8472], ["O", 0.9578, 0.8223, 0.6882], ["N", 0.5538, 0.9874, 0.9572], ["N", 0.1358, 0.1592, 0.742], ["O", 0.154, 0.4689, 0.8067], ["N", 0.0268, 0.5077, 0.9553], ["N", 0.1875, 0.3965, 0.6391], ["N", 0.2414, 0.0168, 0.9166], ["N", 0.0039, 0.5785, 0.7287], ["N", 0.901, 0.6726, 0.637], ["Si", 0.5345, 0.367, 0.6518], ["Si", 0.8123, 0.1435, 0.8439], ["Si", 0.6278, 0.1442, 0.9382], ["N", 0.764, 0.1064, 0.634], ["O", 0.5537, 0.7921, 0.6401], ["Al", 0.2715, 0.06, 0.8327], ["N", 0.9138, 0.0595, 0.8327], ["N", 0.2915, 0.7009, 0.6368], ["Al", 0.8779, 0.4327, 0.8571], ["O", 0.5893, 0.2463, 0.9591], ["Si", 0.9106, 0.9043, 0.9414], ["Si", 0.0518, 0.2609, 0.7496], ["Si", 0.6942, 0.3622, 0.6994], ["N", 0.7289, 0.2307, 0.6867], ["N", 0.7054, 0.838, 0.8715], ["Si", 0.0441, 0.1444, 0.8088], ["Si", 0.4979, 0.4895, 0.7063], ["Al", 0.6567, 0.1669, 0.6505], ["O", 0.9607, 0.8462, 0.9128], ["O", 0.1501, 0.9394, 0.6435], ["O", 0.2294, 0.9017, 0.9657], ["N", 0.9759, 0.4677, 0.8929], ["Si", 0.0417, 0.7537, 0.842], ["Si", 0.8579, 0.5082, 0.6514], ["Si", 0.6487, 0.172, 0.8741], ["Si", 0.8279, 0.0188, 0.6515], ["N", 0.5661, 0.8013, 0.9166], ["N", 0.5415, 0.3644, 0.6899], ["Al", 0.607, 0.9658, 0.7132], ["N", 0.0439, 0.286, 0.6887], ["N", 0.0528, 0.9996, 0.9612], ["Si", 0.2415, 0.529, 0.8355], ["Si", 0.4766, 0.3105, 0.9485], ["N", 0.5521, 0.518, 0.6383], ["Al", 0.7329, 0.9717, 0.8993], ["N", 0.2315, 0.7161, 0.7806], ["O", 0.9134, 0.7846, 0.8415], ["O", 0.3415, 0.1087, 0.8662], ["N", 0.4198, 0.9368, 0.7993], ["N", 0.0797, 0.2916, 0.9167], ["Si", 0.269, 0.0833, 0.6614], ["Si", 0.6679, 0.7247, 0.726], ["Si", 0.8698, 0.2118, 0.6979], ["O", 0.9955, 0.1079, 0.64], ["Si", 0.5572, 0.1926, 0.7512], ["N", 0.2005, 0.5659, 0.6879], ["Si", 0.3932, 0.1291, 0.899], ["N", 0.9413, 0.4415, 0.7767], ["Si", 0.1858, 0.626, 0.9414], ["N", 0.7724, 0.4809, 0.9259], ["N", 0.9009, 0.3111, 0.8328], ["N", 0.607, 0.6545, 0.6925], ["N", 0.7824, 0.1339, 0.8796], ["N", 0.4979, 0.7183, 0.7834], ["N", 0.8093, 0.243, 0.9362], ["Si", 0.1102, 0.8587, 0.9067], ["Al", 0.1154, 0.5674, 0.7603], ["Si", 0.2169, 0.1008, 0.7643], ["N", 0.8232, 0.5173, 0.6865], ["N", 0.3091, 0.0607, 0.6952], ["N", 0.2285, 0.5972, 0.9073], ["O", 0.8115, 0.7292, 0.7351], ["N", 0.3292, 0.1913, 0.9641], ["N", 0.9934, 0.484, 0.6397], ["Al", 0.7005, 0.5921, 0.9404], ["O", 0.6288, 0.1923, 0.7822], ["Al", 0.8925, 0.6729, 0.7114], ["O", 0.2485, 0.8061, 0.7204], ["Si", 0.4839, 0.8251, 0.9436], ["Si", 0.1649, 0.54, 0.6511], ["Al", 0.6321, 0.6941, 0.6554], ["Si", 0.4084, 0.2856, 0.7937], ["Si", 0.8712, 0.3914, 0.7441], ["N", 0.5091, 0.0467, 0.7316], ["O", 0.7924, 0.8605, 0.643], ["O", 0.4866, 0.9981, 0.6361], ["Si", 0.2413, 0.8666, 0.7899], ["Si", 0.0209, 0.7947, 0.6601], ["O", 0.9794, 0.588, 0.8374], ["N", 0.4662, 0.901, 0.6857], ["O", 0.1809, 0.1623, 0.673], ["O", 0.1219, 0.7299, 0.9249], ["Al", 0.2593, 0.2016, 0.7089], ["N", 0.392, 0.2063, 0.6393], ["O", 0.8076, 0.0434, 0.6863], ["N", 0.5465, 0.4733, 0.9612], ["N", 0.4025, 0.2084, 0.7608], ["Si", 0.8898, 0.4239, 0.9291], ["N", 0.195, 0.4256, 0.862]]}, "structure_after_r2scan": {"lattice_angstrom": [[9.567, 5.524, 0.0], [-9.567, 5.524, 0.0], [0.0, 0.0, 46.907]], "sites_fractional": [["Ga", 0.9964, 0.4952, 0.5989], ["Ga", 0.1647, 0.8348, 0.5959], ["Ga", 0.0013, 0.0094, 0.5967], ["Ga", 0.172, 0.3435, 0.5993], ["Ga", 0.3293, 0.6688, 0.598], ["Ga", 0.3428, 0.1734, 0.5993], ["Ga", 0.5043, 0.502, 0.5995], ["Ga", 0.6612, 0.8343, 0.5994], ["Ga", 0.4985, 0.9999, 0.5959], ["Ga", 0.6688, 0.3376, 0.5968], ["Ga", 0.8395, 0.6695, 0.6001], ["Ga", 0.8299, 0.1632, 0.5978], ["N", 0.1601, 0.6665, 0.5838], ["N", 0.331, 0.001, 0.5846], ["N", 0.1725, 0.1732, 0.5863], ["N", 0.3387, 0.5064, 0.5846], ["N", 0.498, 0.8339, 0.5836], ["N", 0.502, 0.3363, 0.5834], ["N", 0.6723, 0.6729, 0.586], ["N", 0.8315, 0.9964, 0.5839], ["N", 0.6643, 0.1682, 0.5836], ["N", 0.8349, 0.5023, 0.5838], ["N", 0.0015, 0.8417, 0.5852], ["N", 0.999, 0.3297, 0.5843], ["Ga", 0.1654, 0.6658, 0.5425], ["Ga", 0.3331, 0.0007, 0.5426], ["Ga", 0.1682, 0.1686, 0.5435], ["Ga", 0.3346, 0.5008, 0.5432], ["Ga", 0.5, 0.8328, 0.5425], ["Ga", 0.5005, 0.3342, 0.5426], ["Ga", 0.6676, 0.6676, 0.5439], ["Ga", 0.8323, 0.999, 0.5426], ["Ga", 0.6668, 0.1675, 0.5424], ["Ga", 0.8339, 0.5004, 0.5428], ["Ga", 0.9991, 0.8337, 0.5429], ["Ga", 1.0, 0.3329, 0.5431], ["N", 0.0, 0.5, 0.5291], ["N", 0.1667, 0.8333, 0.5291], ["N", 0.0, 0.0, 0.5291], ["N", 0.1667, 0.3333, 0.5291], ["N", 0.3333, 0.6667, 0.5291], ["N", 0.3333, 0.1667, 0.5291], ["N", 0.5, 0.5, 0.5291], ["N", 0.6667, 0.8333, 0.5291], ["N", 0.5, 0.0, 0.5291], ["N", 0.6667, 0.3333, 0.5291], ["N", 0.8333, 0.6667, 0.5291], ["N", 0.8333, 0.1667, 0.5291], ["Ga", 0.0, 0.5, 0.4874], ["Ga", 0.1667, 0.8333, 0.4874], ["Ga", 0.0, 0.0, 0.4874], ["Ga", 0.1667, 0.3333, 0.4874], ["Ga", 0.3333, 0.6667, 0.4874], ["Ga", 0.3333, 0.1667, 0.4874], ["Ga", 0.5, 0.5, 0.4874], ["Ga", 0.6667, 0.8333, 0.4874], ["Ga", 0.5, 0.0, 0.4874], ["Ga", 0.6667, 0.3333, 0.4874], ["Ga", 0.8333, 0.6667, 0.4874], ["Ga", 0.8333, 0.1667, 0.4874], ["N", 0.1667, 0.6667, 0.4738], ["N", 0.3333, 1.0, 0.4738], ["N", 0.1667, 0.1667, 0.4738], ["N", 0.3333, 0.5, 0.4738], ["N", 0.5, 0.8333, 0.4738], ["N", 0.5, 0.3333, 0.4738], ["N", 0.6667, 0.6667, 0.4738], ["N", 0.8333, 1.0, 0.4738], ["N", 0.6667, 0.1667, 0.4738], ["N", 0.8333, 0.5, 0.4738], ["N", 0.0, 0.8333, 0.4738], ["N", 1.0, 0.3333, 0.4738], ["Ga", 0.1667, 0.6667, 0.432], ["Ga", 0.3333, 1.0, 0.432], ["Ga", 0.1667, 0.1667, 0.432], ["Ga", 0.3333, 0.5, 0.432], ["Ga", 0.5, 0.8333, 0.432], ["Ga", 0.5, 0.3333, 0.432], ["Ga", 0.6667, 0.6667, 0.432], ["Ga", 0.8333, 1.0, 0.432], ["Ga", 0.6667, 0.1667, 0.432], ["Ga", 0.8333, 0.5, 0.432], ["Ga", 0.0, 0.8333, 0.432], ["Ga", 1.0, 0.3333, 0.432], ["N", 0.0, 0.5, 0.4184], ["N", 0.1667, 0.8333, 0.4184], ["N", 0.0, 0.0, 0.4184], ["N", 0.1667, 0.3333, 0.4184], ["N", 0.3333, 0.6667, 0.4184], ["N", 0.3333, 0.1667, 0.4184], ["N", 0.5, 0.5, 0.4184], ["N", 0.6667, 0.8333, 0.4184], ["N", 0.5, 0.0, 0.4184], ["N", 0.6667, 0.3333, 0.4184], ["N", 0.8333, 0.6667, 0.4184], ["N", 0.8333, 0.1667, 0.4184], ["Ga", 0.0, 0.5, 0.3767], ["Ga", 0.1667, 0.8333, 0.3767], ["Ga", 0.0, 0.0, 0.3767], ["Ga", 0.1667, 0.3333, 0.3767], ["Ga", 0.3333, 0.6667, 0.3767], ["Ga", 0.3333, 0.1667, 0.3767], ["Ga", 0.5, 0.5, 0.3767], ["Ga", 0.6667, 0.8333, 0.3767], ["Ga", 0.5, 0.0, 0.3767], ["Ga", 0.6667, 0.3333, 0.3767], ["Ga", 0.8333, 0.6667, 0.3767], ["Ga", 0.8333, 0.1667, 0.3767], ["N", 0.1667, 0.6667, 0.363], ["N", 0.3333, 1.0, 0.363], ["N", 0.1667, 0.1667, 0.363], ["N", 0.3333, 0.5, 0.363], ["N", 0.5, 0.8333, 0.363], ["N", 0.5, 0.3333, 0.363], ["N", 0.6667, 0.6667, 0.363], ["N", 0.8333, 1.0, 0.363], ["N", 0.6667, 0.1667, 0.363], ["N", 0.8333, 0.5, 0.363], ["N", 0.0, 0.8333, 0.363], ["N", 1.0, 0.3333, 0.363], ["H", 0.3333, 1.0, 0.3413], ["H", 0.1667, 0.1667, 0.3413], ["H", 0.3333, 0.5, 0.3413], ["H", 0.5, 0.8333, 0.3413], ["H", 0.6667, 0.6667, 0.3413], ["H", 0.6667, 0.1667, 0.3413], ["H", 0.8333, 0.5, 0.3413], ["H", 0.0, 0.8333, 0.3413], ["H", 1.0, 0.3333, 0.3413], ["Ga", 0.9985, 0.5019, 0.9968], ["Ga", 0.1731, 0.8397, 0.0022], ["Ga", 0.0071, 0.0014, 0.9996], ["Ga", 0.1474, 0.3196, 0.0001], ["Ga", 0.3311, 0.6657, 0.0003], ["Ga", 0.3344, 0.1689, 0.0034], ["Ga", 0.5002, 0.4923, 0.9986], ["Ga", 0.6727, 0.8273, 0.0027], ["Ga", 0.5043, 0.9975, 0.9979], ["Ga", 0.6598, 0.3274, 0.9992], ["Ga", 0.8307, 0.6803, 0.9971], ["Ga", 0.8472, 0.1714, 0.0008], ["N", 0.1647, 0.6664, 0.0133], ["N", 0.3454, 0.0047, 0.0154], ["N", 0.1644, 0.1672, 0.0155], ["N", 0.327, 0.4921, 0.0105], ["N", 0.5037, 0.8304, 0.013], ["N", 0.5023, 0.3311, 0.0158], ["N", 0.6605, 0.6593, 0.0151], ["N", 0.8356, 0.9968, 0.0133], ["N", 0.6736, 0.1661, 0.0117], ["N", 0.8288, 0.5029, 0.0091], ["N", 0.0004, 0.8312, 0.0144], ["N", 0.9995, 0.344, 0.0158], ["Ga", 0.1653, 0.6658, 0.055], ["Ga", 0.3355, 0.0008, 0.056], ["Ga", 0.1659, 0.1668, 0.0562], ["Ga", 0.3324, 0.4981, 0.054], ["Ga", 0.5003, 0.8334, 0.0552], ["Ga", 0.5008, 0.3334, 0.0562], ["Ga", 0.666, 0.6648, 0.0559], ["Ga", 0.8342, 0.9998, 0.0554], ["Ga", 0.6673, 0.1665, 0.0545], ["Ga", 0.833, 0.501, 0.0534], ["Ga", 0.9994, 0.8325, 0.0553], ["Ga", 0.0005, 0.3358, 0.0562], ["N", 0.0, 0.5, 0.069], ["N", 0.1667, 0.8333, 0.069], ["N", 0.0, 0.0, 0.069], ["N", 0.1667, 0.3333, 0.069], ["N", 0.3333, 0.6667, 0.069], ["N", 0.3333, 0.1667, 0.069], ["N", 0.5, 0.5, 0.069], ["N", 0.6667, 0.8333, 0.069], ["N", 0.5, 0.0, 0.069], ["N", 0.6667, 0.3333, 0.069], ["N", 0.8333, 0.6667, 0.069], ["N", 0.8333, 0.1667, 0.069], ["Ga", 0.0, 0.5, 0.1107], ["Ga", 0.1667, 0.8333, 0.1107], ["Ga", 0.0, 0.0, 0.1107], ["Ga", 0.1667, 0.3333, 0.1107], ["Ga", 0.3333, 0.6667, 0.1107], ["Ga", 0.3333, 0.1667, 0.1107], ["Ga", 0.5, 0.5, 0.1107], ["Ga", 0.6667, 0.8333, 0.1107], ["Ga", 0.5, 0.0, 0.1107], ["Ga", 0.6667, 0.3333, 0.1107], ["Ga", 0.8333, 0.6667, 0.1107], ["Ga", 0.8333, 0.1667, 0.1107], ["N", 0.1667, 0.6667, 0.1244], ["N", 0.3333, 1.0, 0.1244], ["N", 0.1667, 0.1667, 0.1244], ["N", 0.3333, 0.5, 0.1244], ["N", 0.5, 0.8333, 0.1244], ["N", 0.5, 0.3333, 0.1244], ["N", 0.6667, 0.6667, 0.1244], ["N", 0.8333, 1.0, 0.1244], ["N", 0.6667, 0.1667, 0.1244], ["N", 0.8333, 0.5, 0.1244], ["N", 0.0, 0.8333, 0.1244], ["N", 1.0, 0.3333, 0.1244], ["Ga", 0.1667, 0.6667, 0.1661], ["Ga", 0.3333, 1.0, 0.1661], ["Ga", 0.1667, 0.1667, 0.1661], ["Ga", 0.3333, 0.5, 0.1661], ["Ga", 0.5, 0.8333, 0.1661], ["Ga", 0.5, 0.3333, 0.1661], ["Ga", 0.6667, 0.6667, 0.1661], ["Ga", 0.8333, 1.0, 0.1661], ["Ga", 0.6667, 0.1667, 0.1661], ["Ga", 0.8333, 0.5, 0.1661], ["Ga", 0.0, 0.8333, 0.1661], ["Ga", 1.0, 0.3333, 0.1661], ["N", 0.0, 0.5, 0.1798], ["N", 0.1667, 0.8333, 0.1798], ["N", 0.0, 0.0, 0.1798], ["N", 0.1667, 0.3333, 0.1798], ["N", 0.3333, 0.6667, 0.1798], ["N", 0.3333, 0.1667, 0.1798], ["N", 0.5, 0.5, 0.1798], ["N", 0.6667, 0.8333, 0.1798], ["N", 0.5, 0.0, 0.1798], ["N", 0.6667, 0.3333, 0.1798], ["N", 0.8333, 0.6667, 0.1798], ["N", 0.8333, 0.1667, 0.1798], ["Ga", 0.0, 0.5, 0.2215], ["Ga", 0.1667, 0.8333, 0.2215], ["Ga", 0.0, 0.0, 0.2215], ["Ga", 0.1667, 0.3333, 0.2215], ["Ga", 0.3333, 0.6667, 0.2215], ["Ga", 0.3333, 0.1667, 0.2215], ["Ga", 0.5, 0.5, 0.2215], ["Ga", 0.6667, 0.8333, 0.2215], ["Ga", 0.5, 0.0, 0.2215], ["Ga", 0.6667, 0.3333, 0.2215], ["Ga", 0.8333, 0.6667, 0.2215], ["Ga", 0.8333, 0.1667, 0.2215], ["N", 0.1667, 0.6667, 0.2351], ["N", 0.3333, 1.0, 0.2351], ["N", 0.1667, 0.1667, 0.2351], ["N", 0.3333, 0.5, 0.2351], ["N", 0.5, 0.8333, 0.2351], ["N", 0.5, 0.3333, 0.2351], ["N", 0.6667, 0.6667, 0.2351], ["N", 0.8333, 1.0, 0.2351], ["N", 0.6667, 0.1667, 0.2351], ["N", 0.8333, 0.5, 0.2351], ["N", 0.0, 0.8333, 0.2351], ["N", 1.0, 0.3333, 0.2351], ["H", 0.3333, 1.0, 0.2569], ["H", 0.1667, 0.1667, 0.2569], ["H", 0.3333, 0.5, 0.2569], ["H", 0.5, 0.8333, 0.2569], ["H", 0.6667, 0.6667, 0.2569], ["H", 0.6667, 0.1667, 0.2569], ["H", 0.8333, 0.5, 0.2569], ["H", 0.0, 0.8333, 0.2569], ["H", 1.0, 0.3333, 0.2569], ["Si", 0.1055, 0.2305, 0.659], ["N", 0.3165, 0.3672, 0.7025], ["O", 0.1949, 0.9295, 0.7662], ["N", 0.6952, 0.3258, 0.7359], ["O", 0.344, 0.673, 0.831], ["O", 0.9809, 0.205, 0.9715], ["N", 0.8426, 0.0044, 0.9298], ["N", 0.3298, 0.6983, 0.96], ["Si", 0.5344, 0.0744, 0.8092], ["N", 0.0997, 0.7656, 0.876], ["Si", 0.1245, 0.4146, 0.8958], ["Si", 0.9354, 0.1829, 0.9367], ["N", 0.1706, 0.106, 0.8037], ["Si", 0.6385, 0.4132, 0.8984], ["O", 0.6586, 0.8422, 0.7311], ["Si", 0.385, 0.7393, 0.7969], ["Si", 0.9755, 0.3413, 0.8016], ["N", 0.624, 0.0881, 0.839], ["N", 0.533, 0.5383, 0.7407], ["N", 0.9893, 0.2043, 0.7852], ["N", 0.1566, 0.4144, 0.7427], ["N", 0.4721, 0.4285, 0.7987], ["Si", 0.3725, 0.9362, 0.7073], ["Si", 0.1364, 0.6446, 0.7033], ["N", 0.8851, 0.223, 0.7339], ["Si", 0.4881, 0.5475, 0.7744], ["N", 0.4686, 0.2892, 0.9114], ["Si", 0.4387, 0.8214, 0.6514], ["N", 0.6861, 0.3366, 0.8714], ["N", 0.1721, 0.8601, 0.8216], ["Si", 0.2061, 0.0239, 0.9522], ["O", 0.4355, 0.1586, 0.8147], ["Si", 0.1882, 0.4083, 0.7071], ["N", 0.7872, 0.7486, 0.9609], ["N", 0.6238, 0.5656, 0.9012], ["Si", 0.0993, 0.6315, 0.8938], ["Si", 0.6002, 0.6968, 0.8944], ["O", 0.1067, 0.7042, 0.6739], ["N", 0.5288, 0.0902, 0.904], ["N", 0.6832, 0.3386, 0.6385], ["Al", 0.8279, 0.8627, 0.8469], ["O", 0.9621, 0.8053, 0.6892], ["N", 0.5473, 0.9813, 0.9573], ["N", 0.1315, 0.1385, 0.7427], ["O", 0.1467, 0.4465, 0.8074], ["N", 0.0192, 0.5024, 0.9557], ["N", 0.1831, 0.3774, 0.6394], ["N", 0.2323, 0.009, 0.9162], ["N", 0.0008, 0.5588, 0.7285], ["N", 0.9019, 0.6582, 0.6371], ["Si", 0.5322, 0.3513, 0.6516], ["Si", 0.8026, 0.1273, 0.8442], ["Si", 0.6202, 0.1372, 0.9379], ["N", 0.7637, 0.0911, 0.6342], ["O", 0.5542, 0.7785, 0.6391], ["Al", 0.2608, 0.0459, 0.8317], ["N", 0.8934, 0.0379, 0.8326], ["N", 0.2902, 0.6821, 0.6371], ["Al", 0.8715, 0.4182, 0.857], ["O", 0.5809, 0.2386, 0.959], ["Si", 0.9024, 0.8972, 0.9415], ["Si", 0.0452, 0.2389, 0.7499], ["Si", 0.6918, 0.3444, 0.699], ["N", 0.7264, 0.214, 0.6863], ["N", 0.6972, 0.8236, 0.872], ["Si", 0.023, 0.1125, 0.8082], ["Si", 0.4922, 0.4664, 0.7058], ["Al", 0.6551, 0.1515, 0.6503], ["O", 0.951, 0.8398, 0.9127], ["O", 0.1514, 0.9207, 0.6433], ["O", 0.2233, 0.897, 0.9657], ["N", 0.9684, 0.4574, 0.8933], ["Si", 0.0374, 0.7413, 0.8412], ["Si", 0.856, 0.4922, 0.6514], ["Si", 0.6397, 0.1594, 0.8742], ["Si", 0.8244, 0.0009, 0.6518], ["N", 0.5578, 0.7922, 0.9168], ["N", 0.5396, 0.3461, 0.6893], ["Al", 0.6047, 0.9404, 0.7126], ["N", 0.0387, 0.2627, 0.6889], ["N", 0.0453, 0.9916, 0.9611], ["Si", 0.23, 0.5138, 0.8363], ["Si", 0.469, 0.3027, 0.948], ["N", 0.5483, 0.5021, 0.6381], ["Al", 0.7255, 0.9602, 0.8992], ["N", 0.2273, 0.6947, 0.7802], ["O", 0.9112, 0.7759, 0.8397], ["O", 0.3318, 0.0967, 0.8654], ["N", 0.4194, 0.9135, 0.7983], ["N", 0.0754, 0.2883, 0.9184], ["Si", 0.2692, 0.0662, 0.6614], ["Si", 0.6618, 0.6999, 0.7256], ["Si", 0.8646, 0.1929, 0.6979], ["O", 0.9923, 0.0891, 0.64], ["Si", 0.5552, 0.1689, 0.7499], ["N", 0.1952, 0.5432, 0.6882], ["Si", 0.3838, 0.1201, 0.8982], ["N", 0.9365, 0.4219, 0.7764], ["Si", 0.1773, 0.6225, 0.9417], ["N", 0.7652, 0.4727, 0.9257], ["N", 0.8933, 0.2948, 0.833], ["N", 0.6002, 0.6324, 0.6922], ["N", 0.7734, 0.1218, 0.8801], ["N", 0.4899, 0.6884, 0.784], ["N", 0.8017, 0.2361, 0.9368], ["Si", 0.0998, 0.851, 0.9063], ["Al", 0.1104, 0.5455, 0.7601], ["Si", 0.211, 0.0842, 0.7668], ["N", 0.8205, 0.5002, 0.6864], ["N", 0.3076, 0.0408, 0.6951], ["N", 0.2194, 0.5925, 0.908], ["O", 0.8044, 0.7029, 0.735], ["N", 0.3212, 0.1851, 0.9638], ["N", 0.9911, 0.4675, 0.6396], ["Al", 0.694, 0.5841, 0.9402], ["O", 0.6221, 0.1738, 0.7821], ["Al", 0.892, 0.653, 0.7117], ["O", 0.2461, 0.7867, 0.7202], ["Si", 0.475, 0.8198, 0.943], ["Si", 0.1621, 0.5214, 0.6513], ["Al", 0.6293, 0.6777, 0.6552], ["Si", 0.4496, 0.2783, 0.7906], ["Si", 0.8672, 0.3715, 0.7439], ["N", 0.5096, 0.0232, 0.731], ["O", 0.7912, 0.8431, 0.6447], ["O", 0.485, 0.9827, 0.6362], ["Si", 0.2404, 0.8468, 0.7897], ["Si", 0.0218, 0.7771, 0.6605], ["O", 0.9755, 0.5748, 0.8379], ["N", 0.4635, 0.8781, 0.6855], ["O", 0.1771, 0.1404, 0.673], ["O", 0.1095, 0.7227, 0.9252], ["Al", 0.2518, 0.1764, 0.7098], ["N", 0.3895, 0.191, 0.6392], ["O", 0.7978, 0.0227, 0.6867], ["N", 0.5426, 0.465, 0.9615], ["N", 0.4028, 0.1894, 0.7593], ["Si", 0.8828, 0.4162, 0.9292], ["N", 0.1904, 0.418, 0.8638]]}, "definitions": "The barrier for holes is the channel's valence edge less the insulator's, and that for electrons is the insulator's conduction edge less the channel's. By our own rule, the glass's valence edge passes over one filled level for every 20 anions, which in oxides usually puts it 0.2 to 0.7 eV under the highest, and with nitrogen can put it further. Its conduction edge passes over up to as many empty levels that are spread over fewer than ten atoms.", "run_times": ["r²SCAN and HSE06 on the channel's crystal (4 atoms): 11 s on 16 vCPUs (Intel Xeon).", "melt, quench and vibrations of the glass with PET-MAD, 6 runs (130 atoms): 995 to 1,104 s each on 4 vCPUs (Intel Xeon).", "r²SCAN relaxation of the glass in the DFT code, 6 runs (130 atoms): 115 to 200 s each on 16 vCPUs (Intel Xeon).", "levels of the glass in the DFT code, once with HSE06 and twice with dielectric-dependent PBE0, 6 runs (130 atoms): 174 to 273 s each on 16 vCPUs (AMD EPYC, Intel Xeon).", "melt and quench of the insulator on the channel with PET-MAD, 10 runs (307 atoms): 1,317 to 4,318 s each on 16 vCPUs (AMD EPYC).", "r²SCAN relaxation of the stack in the DFT code, 10 runs (397 atoms): 263 to 667 s each on 16 vCPUs (AMD EPYC, Intel Xeon)."]}